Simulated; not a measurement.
{"formula": "Zn2MnF6", "space_group": "R3", "property": "orbital make-up of the electronic states", "method": {"name": "r²SCAN+U (U = 1.7 eV on Mn), with Löwdin's projections of the states", "program": "our DFT code", "known_error": "In our tests on eleven compounds of Cr to Ni, VASP's U, which acts on other orbitals than our DFT code's, gave the d states 1 to 9 points more of the valence edge, in one made the lowest empty state another band's, and moved the d states' centre up by up to 0.4 eV and the anion's p down by up to 0.6 in the five where those were compared, while another choice of orbitals often changes a share by 10 to 60% of itself."}, "notes": ["Our DFT code projects the states on free atoms' orbitals, made orthogonal by Löwdin's method, and our own script averages over energy, so counts and shares are approximate.", "A shell's centre is the mean energy of the middle 80% of its filled states, over all its element's atoms, and its marks are the means around their 10% and 90% points. Its count includes its share of the bonds, so a formally empty shell has one too.", "What a shell has below the lowest energy that is counted, as in the 2s bands of N, O and F, is left out, so its count can be short.", "In our tests against measurement (in arXiv:1505.05245 and arXiv:2007.11150), r²SCAN put the d states of Zn and Cd 1.6 to 3.2 eV too high.", "Energies are from the valence-band top, and states are counted down to −12 eV, or −17 for Zn 3d. A shell may have gaps between its marks, so its centre is a mean and needn't be a level. Weight in a distant band can pull a mark far out, and the centre too.", "The U lowers the filled states of the shell that it acts on and raises the empty ones, so these figures depend on its size.", "The shares of the highest filled and the lowest empty state are means over any states that are degenerate with them. Those within 0.3 eV can differ, since a flatter band nearby can outweigh that state.", "The remaining notes are on the crystal's structure and ground state.", "In our tests on five chlorides and bromides, the gap in r²SCAN with a U was up to 1.5 eV too narrow. We have tested no fluoride, whose gap may be several eV too narrow.", "r²SCAN+U can choose the wrong magnetic order, or give one to a crystal that really has none."], "caution": "Some of these results are doubtful; see the notes after them.", "values": {"filled_shells": {"Zn 3d": {"electrons_per_atom": 10.0, "centre_eV": -4.66, "lower_mark_eV": -6.3, "upper_mark_eV": -2.6}, "Mn 3d": {"electrons_per_atom": 5.1, "centre_eV": -1.65, "lower_mark_eV": -4.9, "upper_mark_eV": -0.1}, "F 2p": {"electrons_per_atom": 5.8, "centre_eV": -4.33, "lower_mark_eV": -6.4, "upper_mark_eV": -2.4}}, "shares_within_0.3_eV_of_the_valence_band_top_percent": {"Mn 3d": 67, "F 2p": 29, "Zn 3d": 2, "the rest": 2}, "shares_within_0.3_eV_of_the_conduction_band_bottom_percent": {"F 2p": 4, "the rest": 96}, "shares_of_the_highest_filled_state_percent": {"Mn 3d": 63, "F 2p": 33, "Zn 3d": 3, "the rest": 1}, "shares_of_the_lowest_empty_state_percent": {"F 2p": 3, "the rest": 97}, "other_spins_edge_below_the_valence_band_top_eV": 1.96, "other_spins_edge_above_the_conduction_band_bottom_eV": 0.33, "top_and_bottom_have_opposite_spins": false}, "structure": {"cell": {"a": 5.349, "c": 14.078}, "sites": [["Zn", "3a", 0, 0, 0], ["Zn", "3a", 0, 0, 0.2011], ["Mn", "3a", 0, 0, 0.5043], ["F", "9b", 0.0091, 0.3403, 0.5936], ["F", "9b", 0.0344, 0.6314, 0.7667]], "relaxed_in": "r²SCAN+U (U = 1.7 eV on Mn)", "starting_structure": "a calculated one from the Alexandria database"}, "ground_state": {"method": "r²SCAN+U", "program": "our DFT code", "energy_above_hull_meV_per_atom": 69, "magnetic_order": "ferromagnetic", "kind_of_order_is_decided_in_this_method": false}, "notes_on_the_results": {"notes": ["The rest of the states lies in shells that aren't named, such as most elements' outer s, or in no orbital, as between the atoms. At the conduction-band bottom it is so large that the named shells are a poor description. Most metals' empty p shells aren't projected on, so their neighbours' counts and shares take in part of that weight.", "The remaining notes are on the crystal's structure and ground state.", "The magnetic order is undecided, since the lowest states are too close to rank with confidence.", "The gap depends on the order: in r²SCAN+U and on the same k-points, another state, with opposed spins and no net moment, has a gap that is 0.17 eV wider."]}, "run_times": {"this_property": ["Our DFT code, r²SCAN+U single point with density of states (9 atoms, 6×6×6 k-mesh, 13×13×13 k-mesh for the density of states, spin-polarised): 37 s on 16 vCPUs (AMD EPYC)."]}}